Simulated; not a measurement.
{"formula": "Sr4Mg3Al", "space_group": "P4/mmm", "property": "relaxed structure and formation energy", "method": {"name": "r²SCAN", "program": "dft", "known_error": "On alloys and other crystals with few anions or none in our tests, it missed measured formation enthalpies by 0.05 eV per atom and volumes by 1.5% on average. Its competing phases and elements may have used any of our builds. Put on one zero, their energies agreed within 0.13 meV per atom in nine of ten, but about one magnetic run in fifty ended in another state."}, "notes": ["A learned potential took the relaxation's first steps, and DFT finished it. No distortion of lower symmetry was looked for, except any that an order of spins or orbitals brings, so the crystal may be unstable against one.", "The hull is built from a list of measured and predicted phases of these elements, in the same method. Most of those were relaxed by a learned potential and then loosely by DFT, which in a few left the potential's cell as it was.", "The states at the Fermi level are averaged over about 0.1 eV.", "A label such as Sr1 counts that element's sites, in the structure's order.", "The formation energy is relative to fcc Sr (ferromagnetic in r²SCAN, unlike the real metal; the moments lower that metal by about 8 meV per Sr atom), hcp Mg and fcc Al.", "Our list of phases has no other structure of this formula, so none was compared."], "structure": {"cell": {"a": 4.086, "c": 16.888}, "sites": [["Sr", "2g", 0, 0, 0.1294], ["Sr", "2g", 0, 0, 0.3877], ["Mg", "1c", 0.5, 0.5, 0], ["Mg", "2h", 0.5, 0.5, 0.258], ["Al", "1d", 0.5, 0.5, 0.5]], "relaxed_in": "r²SCAN", "before_relaxation": {"source": "a calculated one from the Alexandria database", "space_group": "P4/mmm", "cell": {"a": 4.064, "c": 16.963}, "sites": [["Sr", "2g", 0, 0, 0.1294], ["Sr", "2g", 0, 0, 0.3885], ["Mg", "1c", 0.5, 0.5, 0], ["Mg", "2h", 0.5, 0.5, 0.2589], ["Al", "1d", 0.5, 0.5, 0.5]]}}, "values": {"formation_energy_eV_per_atom": -0.066, "energy_above_hull_meV_per_atom": 62, "cohesive_energy_eV_per_atom": 2.05, "band_gap_eV": 0.0, "states_at_fermi_level_per_eV_per_atom": 0.77, "unenhanced_sommerfeld_coefficient_mJ_per_K2_per_mol_of_atoms": 1.82, "density_g_per_cm3": 2.65, "volume_Å3_per_atom": 35.25, "magnetic_order": "none", "dimensions_of_bonding": 3, "is_polar": false, "nearest_neighbours_Å": {"Sr–Al": 3.46, "Sr–Mg": 3.61}, "neighbours": {"Sr1": "8 Mg (4 at 3.61 and 4 at 3.62 Å) and 4 Sr at 4.09 Å", "Sr2": "4 Al at 3.46 Å, 4 Mg at 3.63 Å and 5 Sr (1 at 3.79 and 4 at 4.09 Å)", "Mg1": "8 Sr at 3.62 Å", "Mg2": "8 Sr (4 at 3.61 and 4 at 3.63 Å)", "Al": "8 Sr at 3.46 Å [cube]"}, "lowest_mixture_of_other_formulas": [{"formula": "SrMg2", "space_group": "P6_3/mmc", "share_of_atoms": 0.562, "formation_energy_eV_per_atom": -0.111, "structure_is_from": "the Materials Project"}, {"formula": "Sr8Al7", "space_group": "P2_13", "share_of_atoms": 0.268, "formation_energy_eV_per_atom": -0.244, "structure_is_from": "the Materials Project"}, {"formula": "Sr", "share_of_atoms": 0.17}], "energy_above_that_mixture_meV_per_atom": 62}, "notes_on_the_results": {"notes": ["No lower state came from starting with parallel or opposed spins."]}, "run_times": {"relaxation_and_ground_state": ["The learned potential PET-MAD, first guess at the structure, which DFT may not use (8 atoms): 14 s on 4 vCPUs (AMD EPYC).", "r²SCAN single point, 8 runs: from 10 s (8 atoms, 144 k-points, light settings) to 24 s (16 atoms, 72 k-points, spin-polarised, light settings) on 4 vCPUs (AMD EPYC), summing to 2.3 min.", "r²SCAN single point (16 atoms, 72 k-points, spin-polarised, light settings): 14 s on 16 vCPUs (AMD EPYC).", "r²SCAN relaxation, 2 runs (8 atoms, 5 steps): 12 s (288 k-points) and 13 s (243 k-points) on 16 vCPUs (AMD EPYC).", "r²SCAN single point with band energies (8 atoms, 196 k-points, bands at 103 k-points): 7 s on 16 vCPUs (AMD EPYC).", "Together these used 23 vCPU-minutes."]}}